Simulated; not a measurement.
{"formula": "Ta5Nb5Ir2", "space_group": "C2/m", "property": "relaxed structure and formation energy", "method": {"name": "r²SCAN", "program": "dft", "known_error": "On alloys and other crystals with few anions or none in our tests, it missed measured formation enthalpies by 0.05 eV per atom and volumes by 1.5% on average. Its competing phases and elements may have used any of our builds. Put on one zero, their energies agreed within 0.13 meV per atom in nine of ten, but about one magnetic run in fifty ended in another state."}, "notes": ["A learned potential took the relaxation's first steps, and DFT finished it. No distortion of lower symmetry was looked for, except any that an order of spins or orbitals brings, so the crystal may be unstable against one.", "The values with spin–orbit coupling rest on a further run, with no atom moved. All the others leave it out.", "The hull is built from a list of measured and predicted phases of these elements, in the same method. Most of those were relaxed by a learned potential and then loosely by DFT, which in a few left the potential's cell as it was.", "In our tests the cohesive energies of 22 transition metals missed by 0.4 eV per atom on average, and a compound carries its elements' errors in proportion.", "The states at the Fermi level are averaged over about 0.1 eV.", "A label such as Ta1 counts that element's sites, in the structure's order.", "The formation energy is relative to bcc Ta, bcc Nb and fcc Ir.", "Our list of phases has no other structure of this formula, so none was compared."], "structure": {"cell": {"a": 13.839, "b": 4.596, "c": 7.994, "beta": 125.47}, "sites": [["Ta", "2a", 0, 0, 0], ["Ta", "4i", 0.0858, 0, 0.4202], ["Ta", "4i", 0.1662, 0, 0.8371], ["Nb", "2d", 0, 0.5, 0.5], ["Nb", "4i", 0.2499, 0, 0.2566], ["Nb", "4i", 0.4177, 0, 0.0865], ["Ir", "4i", 0.3335, 0, 0.6683]], "relaxed_in": "r²SCAN", "before_relaxation": {"source": "a calculated one from the Alexandria database", "space_group": "C2/m", "cell": {"a": 13.862, "b": 4.623, "c": 8.028, "beta": 125.3}, "sites": [["Ta", "2a", 0, 0, 0], ["Ta", "4i", 0.086, 0, 0.4202], ["Ta", "4i", 0.166, 0, 0.8359], ["Nb", "2d", 0, 0.5, 0.5], ["Nb", "4i", 0.2497, 0, 0.2557], ["Nb", "4i", 0.4172, 0, 0.0861], ["Ir", "4i", 0.3353, 0, 0.6708]]}}, "values": {"formation_energy_eV_per_atom": -0.279, "energy_above_hull_meV_per_atom": 79, "cohesive_energy_eV_per_atom": 7.46, "band_gap_eV": 0.0, "states_at_fermi_level_per_eV_per_atom": 0.5, "unenhanced_sommerfeld_coefficient_mJ_per_K2_per_mol_of_atoms": 1.18, "density_g_per_cm3": 14.07, "volume_Å3_per_atom": 17.25, "magnetic_order": "none", "formation_energy_with_spin_orbit_eV_per_atom": -0.287, "band_gap_with_spin_orbit_eV": 0.0, "states_at_fermi_level_with_spin_orbit_per_eV_per_atom": 0.5, "dimensions_of_bonding": 3, "is_polar": false, "nearest_neighbours_Å": {"Nb–Ir": 2.78, "Ta–Ir": 2.79, "Nb–Nb": 2.8, "Ta–Nb": 2.8}, "neighbours": {"Ta1": "6 Nb at 2.82 Å, 4 Ta (2 at 2.84 and 2 at 3.23 Å) and 4 Ir at 3.24 Å", "Ta2": "3 Ir (1 at 2.79 and 2 at 2.82 Å), 7 Nb (2 at 2.82, 3 at 3.21 and 2 at 3.26 Å) and 4 Ta (1 at 2.83, 2 at 2.84 and 1 at 3.28 Å)", "Ta3": "8 Nb (6 at 2.80 to 2.86 and 2 at 3.26 Å), 5 Ta (1 at 2.83, 1 at 2.84 and 3 at 3.23 Å) and 1 Ir at 3.29 Å", "Nb1": "4 Nb (2 at 2.80 and 2 at 2.82 Å), 8 Ta (4 at 2.82 and 4 at 3.26 Å) and 2 Ir at 3.27 Å", "Nb2": "3 Ir (1 at 2.78 and 2 at 2.79 Å), 7 Ta (4 at 2.82 to 2.86 and 3 at 3.21 Å) and 4 Nb (1 at 2.82, 2 at 3.29 and 1 at 3.30 Å)", "Nb3": "7 Ta (5 at 2.80 to 2.83 and 2 at 3.26 Å), 5 Nb (1 at 2.80 and 4 at 3.28 to 3.30 Å) and 2 Ir at 2.80 and 2.83 Å", "Ir": "6 Nb (5 at 2.78 to 2.83 and 1 at 3.27 Å), 6 Ta (3 at 2.79 to 2.82 and 3 at 3.24 to 3.29 Å) and 2 Ir at 3.26 Å"}, "lowest_mixture_of_other_formulas": [{"formula": "Ta3Ir", "space_group": "Pm-3n", "share_of_atoms": 0.556, "formation_energy_eV_per_atom": -0.542, "structure_is_by_analogy": true}, {"formula": "Nb15Ir", "space_group": "Pm-3m", "share_of_atoms": 0.444, "formation_energy_eV_per_atom": -0.126, "structure_is_from": "our own calculations"}], "energy_above_that_mixture_meV_per_atom": 79}, "notes_on_the_results": {"notes": ["No lower state came from starting with parallel or opposed spins."]}, "run_times": {"relaxation_and_ground_state": ["The learned potential PET-MAD, first guess at the structure, which DFT may not use (12 atoms): 18 s on 4 vCPUs (AMD EPYC).", "r²SCAN single point, 2 runs (12 atoms): 15 s (192 k-points, light settings) and 22 s (45 k-points, spin-polarised) on 4 vCPUs (Intel Xeon).", "r²SCAN single point, 10 runs: from 5 s (12 atoms, 240 k-points, light settings) to 48 s (24 atoms, 120 k-points, spin-polarised, light settings) on 16 vCPUs, summing to 3.9 min.", "r²SCAN relaxation (12 atoms, 192 k-points, 6 steps): 20 s on 16 vCPUs (Intel Xeon).", "r²SCAN single point with band energies (12 atoms, 240 k-points, bands at 298 k-points): 11 s on 16 vCPUs (AMD EPYC).", "r²SCAN single point with density of states (12 atoms, 108 k-points, 864-point k-mesh for the density of states): 10 s on 16 vCPUs (AMD EPYC).", "r²SCAN+SOC single point with density of states (12 atoms, 108 k-points, 864-point k-mesh for the density of states): 76 s on 16 vCPUs (Intel Xeon).", "Together these used 97 vCPU-minutes."]}}